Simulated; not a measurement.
{"formula": "C11H18O4", "space_group": "P-1", "property": "band gap", "method": {"name": "HSE06, without phonons or spin–orbit coupling, but for the values that name the coupling", "program": "dft", "known_error": "In our tests on crystals of molecules or rare-gas atoms, HSE06's gap was 2 to 4.6 eV narrower than our G₀W₀'s and 3.8 narrower than one measured band gap, though 0.3 above one edge of absorption."}, "notes": ["Coordinates of k are in the reciprocal axes of the conventional cell."], "structure": {"cell": {"a": 6.827, "b": 6.945, "c": 11.881, "alpha": 105.92, "beta": 98.03, "gamma": 97.56}, "sites": [["C", "2i", 0.0442, 0.231, 0.397], ["C", "2i", 0.0726, 0.6081, 0.2147], ["C", "2i", 0.1553, 0.9052, 0.6249], ["C", "2i", 0.173, 0.6342, 0.114], ["C", "2i", 0.2213, 0.5985, 0.3219], ["C", "2i", 0.2353, 0.2833, 0.0766], ["C", "2i", 0.2816, 0.3893, 0.3041], ["C", "2i", 0.2933, 0.1452, 0.9689], ["C", "2i", 0.369, 0.2964, 0.194], ["C", "2i", 0.4, 0.7736, 0.3593], ["C", "2i", 0.4135, 0.605, 0.7972], ["H", "2i", -0.001, 0.7389, 0.2418], ["H", "2i", 0.0432, 0.5284, 0.8165], ["H", "2i", 0.0783, 0.2317, 0.0791], ["H", "2i", 0.1387, 0.0314, 0.5881], ["H", "2i", 0.137, 0.616, 0.3949], ["H", "2i", 0.1823, 0.1325, 0.8906], ["H", "2i", 0.2211, 0.9634, 0.7191], ["H", "2i", 0.2564, 0.818, 0.5775], ["H", "2i", 0.2923, -0.0054, 0.9799], ["H", "2i", 0.328, 0.569, 0.7069], ["H", "2i", 0.3664, 0.1373, 0.192], ["H", "2i", 0.3481, 0.9188, 0.3875], ["H", "2i", 0.3406, 0.708, 0.8578], ["H", "2i", 0.3857, 0.3931, 0.3838], ["H", "2i", 0.4034, 0.4651, 0.8226], ["H", "2i", 0.4423, 0.2054, 0.9567], ["H", "2i", 0.4803, 0.7784, 0.2867], ["H", "2i", 0.5082, 0.7617, 0.433], ["O", "2i", 0.0979, 0.247, 0.2953], ["O", "2i", 0.1455, 0.3164, 0.4952], ["O", "2i", 0.1908, 0.7908, 0.0866], ["O", "2i", 0.2509, 0.4804, 0.0527]], "relaxed_in": "r²SCAN+rVV10", "starting_structure": "a measured one from the Crystallography Open Database"}, "values": {"band_gap_eV": 6.6, "gap_type": "direct", "valence_top_at": "zone-boundary point k = (0, 0.5, 0)", "conduction_bottom_at": "zone-boundary point k = (0, 0.5, 0)", "least_direct_gap_eV": 6.6, "band_gap_with_spin_orbit_eV": 6.6}, "ground_state": {"method": "r²SCAN+rVV10", "program": "dft", "energy_above_hull_meV_per_atom": 125, "band_gap_eV": 5.25, "magnetic_order": "none"}, "notes_on_the_results": {"notes": ["Spin–orbit coupling doesn't change the gap in r²SCAN on this structure, and so is taken not to change HSE06's.", "The remaining notes are on the crystal's structure and ground state.", "Its volume ends 6% smaller than in the measured structure from which it began. The calculation leaves out thermal and zero-point expansion."]}, "run_times": {"this_property": ["HSE06 single point with band energies (66 atoms, 12 k-points, bands at 6 k-points): 28 s on 16 vCPUs (Intel Xeon).", "r²SCAN single point, 2 runs (66 atoms): 16 s (24 k-points) and 37 s (84 k-points) on 16 vCPUs (Intel Xeon).", "r²SCAN single point with band energies, 2 runs (66 atoms, 24 k-points): 21 s (bands at 47 k-points) and 40 s (bands at 81 k-points) on 16 vCPUs (Intel Xeon).", "r²SCAN+SOC single point with band energies (66 atoms, 24 k-points, with a search for the band edges over many further k-points): 28 s on 16 vCPUs (Intel Xeon).", "Together these used 45 vCPU-minutes.", "Of these, the runs added for a study of the band edges with spin–orbit coupling (methods run: r²SCAN, r²SCAN+SOC) used 38 vCPU-minutes.", "A calculation may also rest on runs that weren't added for it."]}}